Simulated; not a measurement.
{"formula": "Ti4VZn", "space_group": "C2/m", "property": "magnetic ground state among collinear orders", "method": {"name": "r²SCAN", "program": "dft", "known_error": "On metals of V to Ni other than oxides and halides in our tests, it told rightly whether a magnet has a net moment or is an antiferromagnet in 82 of 96, made strong magnets' net moments 14% too large on average, and gave moments to 13 of 22 that have no magnetic order. Its competing phases and elements may have used any of our builds. Put on one zero, their energies agreed within 0.13 meV per atom in nine of ten, but about one magnetic run in fifty ended in another state."}, "notes": ["The moments are spins alone, and a site's is that within a sphere whose radius is about 0.4 of its atom's shortest bond.", "A label such as Ti1 counts that element's sites, in the structure's order.", "Plain r²SCAN's moments in the antiferromagnetic metals that we tested were about right where the measured ones are large, but 1 to 2 μB too high where those are about 2 μB or less. Plain r²SCAN also gives moments, small or large, to many metals that have no magnetic order."], "caution": "Some of these results are doubtful; see the notes after them.", "values": {"magnetic_order": "antiferromagnetic", "kind_of_order_is_decided_in_this_method": true, "net_moment_μB_per_formula_unit": 0.0, "site_moments_μB": {"Ti1": [0.23, -0.23], "Ti2": [0.19, -0.19], "V": [2.14, -2.14], "Zn": [0.05, -0.05]}, "list_of_orders": [{"order": "the ground state's order (spins opposed in all of the V–V pairs at 3.13 Å, half at 5.60 Å and none at 6.05 Å)", "energy_meV_per_magnetic_atom": -75}, {"order": "spins opposed in all of the V–V pairs at 3.13 Å, half at 5.60 Å and half at 6.05 Å", "energy_meV_per_magnetic_atom": -72}, {"order": "spins opposed in all of the V–V pairs at 3.13 Å, half at 5.60 Å and all at 6.05 Å", "energy_meV_per_magnetic_atom": -69}, {"order": "spins opposed in half of the V–V pairs at 3.13 Å, 3/4 at 5.60 Å and all at 6.05 Å", "energy_meV_per_magnetic_atom": -43}, {"order": "parallel spins", "energy_meV_per_magnetic_atom": 0}]}, "structure": {"cell": {"a": 10.763, "b": 3.116, "c": 6.099, "beta": 106.6}, "sites": [["Ti", "4i", 0.3343, 0, 0.1654], ["Ti", "4i", 0.338, 0, 0.6726], ["V", "2a", 0, 0, 0], ["Zn", "2c", 0, 0, 0.5]], "relaxed_in": "r²SCAN", "starting_structure": "a calculated one from the Alexandria database"}, "ground_state": {"method": "r²SCAN", "program": "dft", "energy_above_hull_meV_per_atom": 17}, "notes_on_the_results": {"notes": ["By their coarse meshes of k-points, the list's energies can be several meV off.", "Spins are opposed in all of the V–V pairs at 3.12 Å. The spins form alternating (110) layers, 3.0 Å apart.", "This is the lowest state found from 11 collinear starts. The list's distances and energies, per V, are from rougher runs with fewer k-points, on the structure relaxed from parallel spins. With the two compared states relaxed and with the full k-points, this state lies 88 meV per V below parallel spins. The list leaves out further states, from −34 up."]}}